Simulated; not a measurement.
{"formula": "CsKCl6", "space_group": "P2/m", "property": "Bader charges", "method": {"name": "r²SCAN+rVV10, with Bader's analysis of the density", "program": "our DFT code", "known_error": "In our tests on over 100 crystals, our DFT code's and VASP's mean charges of an element differed by 0.01 e in the median, and by about 0.3 e at most, in perchlorates, where our DFT code's match a calculation with all the electrons."}, "notes": ["Sites are numbered by element in the order of the structure's list, and are given only where an element's atoms differ by 0.05 e or more.", "A Bader charge is not an oxidation state: in a salt it's usually smaller, and in an alloy it also counts how the atoms share the space.", "Our own script averages the atoms' charges, and gives any maximum of the density on a bond between two like atoms of a non-metal or metalloid to those atoms.", "The remaining notes are on the crystal's structure and ground state.", "DFT overbinds the Cl₃⁻ ion. In our test of the free ion, Cl⁻ and Cl₂ bind by 1.07 eV in CCSD(T), but by 1.50 in r²SCAN and 1.29 in HSE06. So a crystal that holds it can seem more stable than it is, by about that difference for each ion. In our tests on three salts of Br₃⁻ and I₃⁻, which are measured from the solid halogens, r²SCAN and HSE06 differed by under 0.1 eV, against 0.6 to 0.7 for those of F₃⁻.", "The gap of a halide in r²SCAN+rVV10 is typically 25 to 35% too narrow, by our tests."], "values": {"mean_charges_e": {"Cs": 0.88, "K": 0.89, "Cl": -0.3}, "charges_of_unlike_sites_e": {"Cl1": -0.04, "Cl2": -0.04, "Cl3": -0.42, "Cl4": -0.42}, "mean_basin_volumes_Å3": {"Cs": 34.6, "K": 22.4, "Cl": 28.4}}, "structure": {"cell": {"a": 5.051, "b": 5.907, "c": 7.843, "beta": 103.8}, "sites": [["Cs", "1a", 0, 0, 0], ["K", "1h", 0.5, 0.5, 0.5], ["Cl", "1c", 0, 0, 0.5], ["Cl", "1e", 0.5, 0.5, 0], ["Cl", "2m", 0.4175, 0, 0.6949], ["Cl", "2n", 0.1028, 0.5, 0.7816]], "relaxed_in": "r²SCAN+rVV10", "starting_structure": "a calculated one from the Open Quantum Materials Database"}, "ground_state": {"method": "r²SCAN+rVV10", "program": "our DFT code", "energy_above_hull_meV_per_atom": 25, "magnetic_order": "none"}, "notes_on_the_results": {"notes": ["The remaining notes are on the crystal's structure and ground state.", "The crystal's relaxation began in space group P-1 with 8 atoms in the primitive cell, and ended within 0.03 Å of the higher symmetry of space group P2/m."]}, "run_times": {"this_property": ["Our DFT code, r²SCAN+rVV10 single point with Bader charges (8 atoms, 192 k-points): 10 s on 16 vCPUs (Intel Xeon)."]}}